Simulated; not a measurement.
{"formula": "Na5Ho4Si4O16F", "space_group": "I-4", "property": "Raman spectrum", "method": {"name": "harmonic modes at Γ, from force constants, Born charges and Raman tensors by perturbation theory in r²SCAN, with Placzek's formula for a powder's areas at 532 nm and 300 K, off resonance", "program": "Our DFT code, with our own scripts for the modes, their symmetries and their areas", "known_error": "In our tests on 40 insulators, half of 110 measured Raman lines were met within 1.4%, and nine in ten within 7%; the line of largest area was the one that is measured strongest in 8 of 10 crystals (whose spectra we took from memory), and no efficiency was set against a measured one."}, "notes": ["Strongest means of largest area. Widths aren't calculated, and a narrow line may stand taller.", "Only a few kinds of bond are examined in naming a mode's motion, so it may also stretch others.", "Our tests of these vibrations against measurement had no crystal with a partly filled 4f shell in the core.", "The remaining notes are on the crystal's structure and ground state.", "Ho is calculated as trivalent, with its 4f electrons held in the core, so their moment and levels are left out. Its PAW file is pslibrary's, regenerated with an added f projector that was set by agreement with VASP.", "The gap in r²SCAN is usually too narrow, but the 4f levels that are left out, above all Pr's and Tb's, can really lie inside a wide gap, and make the real one narrower still."], "structure": {"cell": {"a": 11.491, "c": 5.382}, "sites": [["Na", "2a", 0, 0, 0], ["Na", "8g", 0.0892, 0.3947, 0.4903], ["Ho", "8g", 0.1153, 0.8182, 0.4757], ["Si", "8g", 0.1041, 0.2469, 0.9886], ["O", "8g", 0.0333, 0.2063, 0.7412], ["O", "8g", 0.0489, 0.1852, 0.2331], ["O", "8g", 0.1102, 0.3878, 0.0169], ["O", "8g", 0.2036, 0.7629, 0.0693], ["F", "2b", 0, 0, 0.5]], "relaxed_in": "r²SCAN", "starting_structure": "a calculated one from the Materials Project"}, "values": {"lines_allowed_by_symmetry": 65, "strongest_line_cm-1": 861, "strongest_line_percent_of_area": 28, "strongest_line_efficiency_1e-9_per_cm_per_sr": 29, "total_efficiency_1e-9_per_cm_per_sr": 100, "lines": [{"frequency_cm-1": 87, "symmetry": "B", "area_percent_of_strongest": 1, "kinetic_energy_and_motion": "Na 60%, Ho 26%"}, {"frequency_cm-1": 88, "symmetry": "E", "area_percent_of_strongest": 15, "kinetic_energy_and_motion": "Ho 73%, O 21%"}, {"frequency_cm-1": 101, "symmetry": "B", "area_percent_of_strongest": "<1", "kinetic_energy_and_motion": "Na 70%, Ho 20%"}, {"frequency_cm-1": 103, "symmetry": "A", "area_percent_of_strongest": 1, "kinetic_energy_and_motion": "Ho 69%, O 26%"}, {"frequency_cm-1": 110, "symmetry": "A", "area_percent_of_strongest": 1, "kinetic_energy_and_motion": "Ho 84%"}, {"frequency_cm-1": 112, "symmetry": "E", "area_percent_of_strongest": "<1", "kinetic_energy_and_motion": "Na 90%"}, {"frequency_cm-1": 116, "symmetry": "B", "area_percent_of_strongest": "<1", "kinetic_energy_and_motion": "Na 51%, Ho 39%"}, {"frequency_cm-1": 127, "symmetry": "A", "area_percent_of_strongest": 1, "kinetic_energy_and_motion": "O 51%, Na 24%, Ho 23%"}, {"frequency_cm-1": 130, "symmetry": "E", "area_percent_of_strongest": "<1", "kinetic_energy_and_motion": "Ho 51%, Na 32%"}, {"frequency_cm-1": 149, "symmetry": "B", "area_percent_of_strongest": 2, "kinetic_energy_and_motion": "O 41%, Ho 24%, Na 20%"}, {"frequency_cm-1": 155, "symmetry": "A", "area_percent_of_strongest": 3, "kinetic_energy_and_motion": "Na 62%, O 29%"}, {"frequency_cm-1": 157, "symmetry": "A", "area_percent_of_strongest": "<1", "kinetic_energy_and_motion": "Ho 76%"}, {"frequency_cm-1": 157, "symmetry": "E", "area_percent_of_strongest": 1, "kinetic_energy_and_motion": "Na 46%, O 30%, Ho 20%"}, {"frequency_cm-1": 158, "symmetry": "B", "area_percent_of_strongest": 2, "kinetic_energy_and_motion": "Ho 33%, O 31%, Na 22%"}, {"frequency_cm-1": 173, "symmetry": "E", "area_percent_of_strongest": "<1", "kinetic_energy_and_motion": "Na 51%, O 21%"}, {"frequency_cm-1": 178, "symmetry": "B", "area_percent_of_strongest": "<1", "kinetic_energy_and_motion": "O 52%, Na 31%"}, {"frequency_cm-1": 180, "symmetry": "E", "area_percent_of_strongest": 1, "kinetic_energy_and_motion": "O 52%, Na 31%, Ho 16%"}, {"frequency_cm-1": 181, "symmetry": "A", "area_percent_of_strongest": "<1", "kinetic_energy_and_motion": "Na 81%"}, {"frequency_cm-1": 183, "symmetry": "A", "area_percent_of_strongest": 3, "kinetic_energy_and_motion": "O 79%"}, {"frequency_cm-1": 195, "symmetry": "B", "area_percent_of_strongest": "<1", "kinetic_energy_and_motion": "O 64%, Ho 23%; stretches Ho–O"}, {"frequency_cm-1": 201, "symmetry": "E", "area_percent_of_strongest": "<1", "kinetic_energy_and_motion": "Na 45%, Ho 22%, O 22%"}, {"frequency_cm-1": 214, "symmetry": "E", "area_percent_of_strongest": "<1", "kinetic_energy_and_motion": "O 46%, Na 28%"}, {"frequency_cm-1": 220, "symmetry": "A", "area_percent_of_strongest": 4, "kinetic_energy_and_motion": "O 48%, Na 25%, Si 20%; shifts SiO₄ groups"}, {"frequency_cm-1": 223, "symmetry": "B", "area_percent_of_strongest": 2, "kinetic_energy_and_motion": "Na 34%, O 34%, Ho 27%"}, {"frequency_cm-1": 232, "symmetry": "B", "area_percent_of_strongest": 4, "kinetic_energy_and_motion": "Na 36%, O 32%, Ho 16%"}, {"frequency_cm-1": 232, "symmetry": "E", "area_percent_of_strongest": 3, "kinetic_energy_and_motion": "O 57%"}, {"frequency_cm-1": 240, "symmetry": "E", "area_percent_of_strongest": "<1", "kinetic_energy_and_motion": "Na 44%, O 43%"}, {"frequency_cm-1": 241, "symmetry": "B", "area_percent_of_strongest": "<1", "kinetic_energy_and_motion": "Na 49%, O 34%"}, {"frequency_cm-1": 245, "symmetry": "A", "area_percent_of_strongest": 3, "kinetic_energy_and_motion": "O 57%, Na 33%"}, {"frequency_cm-1": 254, "symmetry": "A", "area_percent_of_strongest": 7, "kinetic_energy_and_motion": "O 64%, Si 18%; stretches Ho–O"}, {"frequency_cm-1": 273, "symmetry": "B", "area_percent_of_strongest": "<1", "kinetic_energy_and_motion": "F 47%, O 41%"}, {"frequency_cm-1": 274, "symmetry": "A", "area_percent_of_strongest": 3, "kinetic_energy_and_motion": "O 54%, Na 27%, Si 18%; shifts SiO₄ groups"}, {"frequency_cm-1": 276, "symmetry": "E", "area_percent_of_strongest": 4, "kinetic_energy_and_motion": "O 71%; stretches Ho–O"}, {"frequency_cm-1": 279, "symmetry": "B", "area_percent_of_strongest": 4, "kinetic_energy_and_motion": "O 82%; turns SiO₄ groups"}, {"frequency_cm-1": 307, "symmetry": "A", "area_percent_of_strongest": 16, "kinetic_energy_and_motion": "O 80%; turns SiO₄ groups"}, {"frequency_cm-1": 309, "symmetry": "E", "area_percent_of_strongest": 31, "kinetic_energy_and_motion": "O 88%; turns SiO₄ groups"}, {"frequency_cm-1": 321, "symmetry": "B", "area_percent_of_strongest": "<1", "kinetic_energy_and_motion": "O 66%, Si 29%; shifts SiO₄ groups"}, {"frequency_cm-1": 324, "symmetry": "E", "area_percent_of_strongest": 1, "kinetic_energy_and_motion": "F 61%, O 29%"}, {"frequency_cm-1": 383, "symmetry": "B", "area_percent_of_strongest": 1, "kinetic_energy_and_motion": "O 92%; bends SiO₄ groups"}, {"frequency_cm-1": 387, "symmetry": "A", "area_percent_of_strongest": 2, "kinetic_energy_and_motion": "O 97%; bends SiO₄ groups"}, {"frequency_cm-1": 393, "symmetry": "E", "area_percent_of_strongest": 28, "kinetic_energy_and_motion": "O 95%; bends SiO₄ groups"}, {"frequency_cm-1": 416, "symmetry": "B", "area_percent_of_strongest": 15, "kinetic_energy_and_motion": "O 93%; bends SiO₄ groups"}, {"frequency_cm-1": 420, "symmetry": "A", "area_percent_of_strongest": 6, "kinetic_energy_and_motion": "O 98%; bends SiO₄ groups"}, {"frequency_cm-1": 444, "symmetry": "E", "area_percent_of_strongest": "<1", "kinetic_energy_and_motion": "O 87%; bends SiO₄ groups"}, {"frequency_cm-1": 493, "symmetry": "B", "area_percent_of_strongest": 3, "kinetic_energy_and_motion": "O 66%, Si 32%; bends SiO₄ groups"}, {"frequency_cm-1": 497, "symmetry": "A", "area_percent_of_strongest": 1, "kinetic_energy_and_motion": "O 72%, Si 27%; bends SiO₄ groups"}, {"frequency_cm-1": 508, "symmetry": "E", "area_percent_of_strongest": 2, "kinetic_energy_and_motion": "O 70%, Si 29%; bends SiO₄ groups"}, {"frequency_cm-1": 521, "symmetry": "A", "area_percent_of_strongest": 2, "kinetic_energy_and_motion": "O 73%, Si 26%; bends SiO₄ groups"}, {"frequency_cm-1": 524, "symmetry": "B", "area_percent_of_strongest": 3, "kinetic_energy_and_motion": "O 68%, Si 31%; bends SiO₄ groups"}, {"frequency_cm-1": 539, "symmetry": "E", "area_percent_of_strongest": 4, "kinetic_energy_and_motion": "O 74%, Si 25%; bends SiO₄ groups"}, {"frequency_cm-1": 549, "symmetry": "A", "area_percent_of_strongest": 13, "kinetic_energy_and_motion": "O 75%, Si 24%; bends SiO₄ groups"}, {"frequency_cm-1": 570, "symmetry": "E", "area_percent_of_strongest": 1, "kinetic_energy_and_motion": "O 85%; bends SiO₄ groups"}, {"frequency_cm-1": 572, "symmetry": "B", "area_percent_of_strongest": "<1", "kinetic_energy_and_motion": "O 88%; bends SiO₄ groups"}, {"frequency_cm-1": 861, "symmetry": "A", "area_percent_of_strongest": 100, "kinetic_energy_and_motion": "O 89%; stretches Si–O"}, {"frequency_cm-1": 864, "symmetry": "B", "area_percent_of_strongest": 2, "kinetic_energy_and_motion": "O 92%; stretches Si–O"}, {"frequency_cm-1": 872, "symmetry": "E", "area_percent_of_strongest": "<1", "kinetic_energy_and_motion": "O 92%; stretches Si–O"}, {"frequency_cm-1": 904, "symmetry": "E", "area_percent_of_strongest": 10, "kinetic_energy_and_motion": "O 66%, Si 34%; stretches Si–O antisymmetrically"}, {"frequency_cm-1": 911, "symmetry": "A", "area_percent_of_strongest": 11, "kinetic_energy_and_motion": "O 67%, Si 33%; stretches Si–O antisymmetrically"}, {"frequency_cm-1": 914, "symmetry": "B", "area_percent_of_strongest": 3, "kinetic_energy_and_motion": "O 60%, Si 39%; stretches Si–O antisymmetrically"}, {"frequency_cm-1": 927, "symmetry": "A", "area_percent_of_strongest": "<1", "kinetic_energy_and_motion": "O 58%, Si 42%; stretches Si–O antisymmetrically"}, {"frequency_cm-1": 934, "symmetry": "B", "area_percent_of_strongest": 1, "kinetic_energy_and_motion": "O 58%, Si 42%; stretches Si–O antisymmetrically"}, {"frequency_cm-1": 935, "symmetry": "E", "area_percent_of_strongest": 11, "kinetic_energy_and_motion": "O 58%, Si 42%; stretches Si–O antisymmetrically"}, {"frequency_cm-1": 969, "symmetry": "E", "area_percent_of_strongest": 1, "kinetic_energy_and_motion": "O 59%, Si 41%; stretches Si–O antisymmetrically"}, {"frequency_cm-1": 978, "symmetry": "B", "area_percent_of_strongest": 11, "kinetic_energy_and_motion": "O 61%, Si 39%; stretches Si–O antisymmetrically"}, {"frequency_cm-1": 981, "symmetry": "A", "area_percent_of_strongest": 6, "kinetic_energy_and_motion": "O 58%, Si 42%; stretches Si–O antisymmetrically"}], "optical_modes_by_where_symmetry_allows_them": {"Raman": "21A", "Raman and infrared": "22B + 22E"}, "mean_electronic_permittivity": 2.96}, "ground_state": {"method": "r²SCAN", "program": "our DFT code", "energy_above_hull_meV_per_atom": 0, "magnetic_order_without_4f_moments": "none"}, "notes_on_the_results": {"notes": ["In the vibration at 861 cm⁻¹, with the largest move of an atom taken as 0.1 Å, the first-order changes of length include +0.01 to +0.13 Å for Si–O (1.62 to 1.64 Å long), −0.05 to 0.00 Å for Ho–O (2.24 to 2.49 Å long, and changing most at 2.29) and −0.10 to +0.01 Å for Na–O (2.32 to 2.78 Å long, and changing most at 2.32).", "For the three strongest lines, the sites with at least 15% of the kinetic energy are: O4 (48%), O2 (20%) and O3 (15%) in the A line at 861 cm⁻¹; O4 (49%) and O1 (24%) in the E line at 309 cm⁻¹; O2 (34%), O1 (28%) and O3 (21%) in the E line at 393 cm⁻¹. An element's sites are numbered in the structure's order.", "Polar modes are given at their transverse frequencies, with only the Raman area that is scattered within about 15 cm⁻¹ of those. Their longitudinal and oblique waves scatter at other frequencies, up to 1040 cm⁻¹, and are left out of the lines, the total and the shares.", "A separate calculation of its harmonic spectrum, by frozen waves, found no imaginary mode at its own wavevectors."]}, "run_times": {"this_property": ["Our DFT code, r²SCAN DFPT Γ-point phonons, permittivity and Born charges with their ground state (30 atoms, 24 k-points): 10 min on 16 vCPUs (AMD EPYC).", "Our DFT code, r²SCAN DFPT Raman tensors and χ⁽²⁾ with their ground state (30 atoms, 3×3×3 k-mesh, 4×4×4 k-mesh for the field's response in a reduced basis): 19 min on 16 vCPUs (Intel Xeon).", "Together these used 7.8 vCPU-hours."]}}